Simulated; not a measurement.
{"formula": "Sr3Au2In9", "space_group": "Immm", "property": "relaxed structure and formation energy", "method": {"name": "r²SCAN", "program": "dft", "known_error": "On alloys and other crystals with few anions or none in our tests, it missed measured formation enthalpies by 0.05 eV per atom and volumes by 1.5% on average. Its competing phases and elements may have used any of our builds. Put on one zero, their energies agreed within 0.13 meV per atom in nine of ten, but about one magnetic run in fifty ended in another state."}, "notes": ["The values with spin–orbit coupling rest on a further run, with no atom moved. All the others leave it out.", "The hull is built from a list of measured and predicted phases of these elements, in the same method. Most of those were relaxed by a learned potential and then loosely by DFT, which in a few left the potential's cell as it was.", "In our tests the cohesive energies of 22 transition metals missed by 0.4 eV per atom on average, and a compound carries its elements' errors in proportion.", "The states at the Fermi level are averaged over about 0.1 eV.", "A label such as Sr1 counts that element's sites, in the structure's order.", "The formation energy is relative to fcc Sr (ferromagnetic in r²SCAN, unlike the real metal; the moments lower that metal by about 8 meV per Sr atom), fcc Au and tetragonal In.", "Our list of phases has no other structure of this formula, so none was compared."], "values": {"formation_energy_eV_per_atom": -0.494, "energy_above_hull_meV_per_atom": 50, "cohesive_energy_eV_per_atom": 2.91, "band_gap_eV": 0.0, "states_at_fermi_level_per_eV_per_atom": 0.32, "unenhanced_sommerfeld_coefficient_mJ_per_K2_per_mol_of_atoms": 0.74, "density_g_per_cm3": 7.62, "volume_Å3_per_atom": 26.3, "magnetic_order": "none", "formation_energy_with_spin_orbit_eV_per_atom": -0.498, "band_gap_with_spin_orbit_eV": 0.0, "states_at_fermi_level_with_spin_orbit_per_eV_per_atom": 0.32, "dimensions_of_bonding": 3, "is_polar": false, "nearest_neighbours_Å": {"Au–In": 2.87, "In–In": 2.93, "Sr–Au": 3.4, "Sr–In": 3.48}, "neighbours": {"Sr1": "12 In (8 at 3.55 and 4 at 3.64 Å)", "Sr2": "2 Au at 3.40 Å and 12 In (10 at 3.48 to 3.54 and 2 at 3.98 Å)", "Au": "8 In (2 at 2.87, 4 at 3.05 and 2 at 3.25 Å) and 2 Sr at 3.40 Å", "In1": "4 In at 3.05 Å, 4 Au at 3.25 Å and 4 Sr at 3.53 Å [cuboctahedron]", "In2": "4 In (2 at 2.94, 1 at 3.03 and 1 at 3.05 Å), 2 Au at 3.05 Å and 4 Sr (2 at 3.48, 1 at 3.64 and 1 at 3.98 Å) [1 more In at 3.73 Å]", "In3": "1 Au at 2.87 Å, 4 In (1 at 2.93, 2 at 2.94 and 1 at 3.03 Å) and 4 Sr (2 at 3.54 and 2 at 3.55 Å)"}, "lowest_mixture_of_other_formulas": [{"formula": "SrAuIn3", "space_group": "I4mm", "share_of_atoms": 0.536, "formation_energy_eV_per_atom": -0.565, "structure_is_from": "the Materials Project"}, {"formula": "Sr2AuIn7", "space_group": "P4mm", "share_of_atoms": 0.357, "formation_energy_eV_per_atom": -0.49, "structure_is_by_analogy": true}, {"formula": "SrIn2", "space_group": "P6_3/mmc", "share_of_atoms": 0.107, "formation_energy_eV_per_atom": -0.621, "structure_is_from": "the Materials Project"}], "energy_above_that_mixture_meV_per_atom": 50}, "structure": {"cell": {"a": 4.801, "b": 11.097, "c": 13.819}, "sites": [["Sr", "2a", 0, 0, 0], ["Sr", "4i", 0, 0, 0.3123], ["Au", "4h", 0, 0.1979, 0.5], ["In", "2d", 0.5, 0, 0.5], ["In", "8l", 0, 0.2821, 0.135], ["In", "8l", 0, 0.3681, 0.3432]], "relaxed_in": "r²SCAN", "before_relaxation": {"source": "a calculated one from the Alexandria database", "space_group": "Immm", "cell": {"a": 4.9, "b": 11.174, "c": 13.799}, "sites": [["Sr", "2a", 0, 0, 0], ["Sr", "4i", 0, 0, 0.3078], ["Au", "4h", 0, 0.1862, 0.5], ["In", "2d", 0.5, 0, 0.5], ["In", "8l", 0, 0.2815, 0.1367], ["In", "8l", 0, 0.3673, 0.3471]]}}, "notes_on_the_results": {"notes": ["DFT reaches this structure both by itself and after a learned potential has taken the relaxation's first steps. No distortion of lower symmetry was looked for, except any that an order of spins or orbitals brings, so the crystal may be unstable against one.", "The relaxed crystal is itself among the listed phases, one from Alexandria.", "No moments survive from a start with parallel spins."]}, "run_times": {"relaxation_and_ground_state": ["The learned potential PET-MAD, first guess at the structure, which DFT may not use (14 atoms): 13 s on 4 vCPUs (AMD EPYC).", "r²SCAN single point, 3 runs (14 atoms): from 18 s (96 k-points, light settings) to 26 s (24 k-points, spin-polarised) on 4 vCPUs (AMD EPYC), summing to 68 s.", "r²SCAN single point, 2 runs (14 atoms): 7 s (96 k-points, spin-polarised, light settings) and 11 s (288 k-points) on 16 vCPUs (AMD EPYC).", "r²SCAN relaxation, 2 runs (14 atoms): 7 s (40 k-points, 4 steps) and 15 s (135 k-points, 5 steps) on 16 vCPUs (AMD EPYC).", "r²SCAN single point with band energies (14 atoms, 135 k-points, bands at 118 k-points): 15 s on 16 vCPUs (AMD EPYC).", "r²SCAN single point with density of states (14 atoms, 81 k-points, 648-point k-mesh for the density of states): 11 s on 16 vCPUs (AMD EPYC).", "r²SCAN+SOC single point with density of states (14 atoms, 81 k-points, 648-point k-mesh for the density of states): 51 s on 16 vCPUs (AMD EPYC).", "Together these used 37 vCPU-minutes."]}}